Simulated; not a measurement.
{"formula": "Rb4AuI2Cl", "space_group": "P2/m", "property": "effective masses", "method": {"name": "r²SCAN+rVV10 without spin–orbit coupling or phonons, as the bare bands' conductivity masses, averaged over each edge's carriers at 300 K", "program": "The DFT code and BoltzTraP2 26.3.1", "known_error": "We have no test on bands as narrow as its holes', whose masses depend strongly on the functional, and whose real carriers often hop as small polarons, while in our tests the electrons' masses of 12 semiconductors were 8% off HSE06's."}, "notes": ["A carrier's mass is the harmonic mean over directions.", "The distance to the next band is the least at one k-point, among the states within 0.1 eV of the edge.", "Spin–orbit coupling on its heavy atoms can change the masses markedly.", "Coordinates of k are in the reciprocal axes of the conventional cell.", "The remaining notes are on the crystal's structure and ground state.", "In our tests on compounds of Rh, Ir, Pd, Pt or Au with oxygen or a halogen, the gap in r²SCAN+rVV10 was typically 30 to 50% narrower than HSE06's, which may itself be too wide.", "With spin–orbit coupling a gap in r²SCAN+rVV10 is usually too narrow, so it needn't be nearer the real one than the gap without."], "values": {"electron_mass_mₑ": 0.84, "electron_masses_by_direction_mₑ": {"along b": 0.4, "along a": 1.1, "normal to the ab plane": 7.5}, "electron_density_of_states_mass_mₑ": 2.0, "effective_density_of_conduction_states_at_300_K_per_cm3": 7.3e+19, "conduction_bottom_at": "near k = (0.05, 0.5, 0.2)", "distance_to_the_next_conduction_band_eV": 0.66, "hole_mass_mₑ": 4.4, "hole_masses_by_direction_mₑ": {"along b": 2.7, "along a": 4.0, "normal to the ab plane": 16}, "hole_density_of_states_mass_mₑ": 5.6, "effective_density_of_valence_states_at_300_K_per_cm3": 3.3e+20, "valence_top_at": "zone-boundary point k = (0, 0.5, 0.5)", "distance_to_the_next_valence_band_eV": 0.19}, "structure": {"cell": {"a": 8.555, "b": 4.943, "c": 8.595, "beta": 109.41}, "sites": [["Rb", "2m", 0.2246, 0, 0.7352], ["Rb", "2n", 0.2287, 0.5, 0.2499], ["Au", "1a", 0, 0, 0], ["I", "1e", 0.5, 0.5, 0], ["I", "1g", 0.5, 0, 0.5], ["Cl", "1f", 0, 0.5, 0.5]], "relaxed_in": "r²SCAN+rVV10", "starting_structure": "a calculated one from the Alexandria database"}, "ground_state": {"method": "r²SCAN+rVV10", "program": "dft", "energy_above_hull_meV_per_atom": 42, "magnetic_order": "none"}, "run_times": {"this_property": ["r²SCAN+rVV10 single point with band energies, 6 runs (8 atoms, 32 k-points): from 6 s (bands at 259 k-points) to 27 s (bands at 320 k-points) on 16 vCPUs, summing to 91 s.", "r²SCAN+rVV10 single point with band energies (8 atoms, 32 k-points, bands at 1 k-point): 11 s on 4 vCPUs (Intel Xeon).", "BoltzTraP2, band interpolation and Boltzmann transport (8 atoms, 5 bands, 808 irreducible k-points): 19 s on 4 vCPUs (AMD EPYC).", "Together these used 26 vCPU-minutes."]}}